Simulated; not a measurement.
{"formula": "C13H11CoNO6", "space_group": "P-1", "property": "band gap and magnetic moments under pressure", "method": {"name": "r²SCAN+rVV10, from cells of slightly less and more volume with the shape and atoms relaxed, at 0 K", "program": "dft", "known_error": "In our tests of r²SCAN on nine mostly stiff crystals without moments, the gap's dE/d ln V was on average 1.0 eV from the measured one and its dE/dP 7 meV per GPa, though a soft crystal's error per GPa can be many times that, and those tests say nothing of a magnet's slopes."}, "notes": ["The remaining notes are on the crystal's structure and ground state.", "Without a U, the gap in r²SCAN+rVV10 of a compound with moments on an open d shell can be several times too narrow.", "r²SCAN+rVV10 can choose the wrong magnetic order, or give one to a crystal that really has none."], "caution": "The crystal's structure or ground state is in some doubt; see the notes after the results.", "structure": {"cell": {"a": 7.066, "b": 10.108, "c": 9.887, "alpha": 112.49, "beta": 97.76, "gamma": 107.88}, "sites": [["N", "2i", 0.1391, 0.2308, 0.3157], ["H", "2i", 0.0448, 0.4117, 0.4031], ["H", "2i", 0.1415, 0.9961, 0.5914], ["H", "2i", 0.0911, 0.8752, 0.4226], ["H", "2i", 0.1078, 0.4144, 0.8258], ["H", "2i", 0.2552, 0.0598, 0.2468], ["H", "2i", 0.2828, 0.5305, 0.6637], ["H", "2i", 0.2899, 0.8936, 0.6755], ["H", "2i", 0.3972, 0.3426, 0.1848], ["H", "2i", 0.4684, 0.992, 0.832], ["H", "2i", 0.4504, 0.8027, 0.2632], ["H", "2i", 0.5088, 0.1646, 0.4975], ["Co", "2i", 0.0979, 0.8817, 0.882], ["C", "2i", 0.1523, 0.1892, 0.8957], ["C", "2i", 0.1502, 0.3614, 0.4306], ["C", "2i", 0.2005, 0.4598, 0.9422], ["C", "2i", 0.2202, 0.7193, 0.978], ["C", "2i", 0.241, 0.3605, -0.0037], ["C", "2i", 0.2681, 0.1644, 0.3422], ["C", "2i", 0.2857, 0.4275, 0.5746], ["C", "2i", 0.2741, 0.6188, 0.0392], ["C", "2i", 0.3641, 0.4214, 0.1452], ["C", "2i", 0.3919, 0.6787, 0.1894], ["C", "2i", 0.4083, 0.2232, 0.483], ["C", "2i", 0.4177, 0.3567, 0.6041], ["C", "2i", 0.4427, 0.5804, 0.2424], ["O", "2i", 0.107, 0.1387, 0.7547], ["O", "2i", 0.1096, 0.6602, 0.8429], ["O", "2i", 0.1274, 0.1037, 0.9667], ["O", "2i", 0.1893, 0.9229, 0.5228], ["O", "2i", 0.2777, 0.8656, 0.0627], ["O", "2i", 0.3367, 0.9011, 0.7772]], "relaxed_in": "r²SCAN+rVV10", "starting_structure": "a measured one from the Crystallography Open Database"}, "values": {"gap_slope_with_pressure_meV_per_GPa": null, "gap_slope_with_log_volume_eV": null, "least_direct_gap_slope_with_log_volume_eV": null, "log_moment_slope_with_log_volume": null, "hydrostatic_bulk_modulus_GPa": null}, "ground_state": {"method": "r²SCAN+rVV10", "program": "dft", "energy_above_hull_meV_per_atom": 163, "band_gap_eV": 1.63, "magnetic_order": "ferromagnetic", "kind_of_order_is_decided_in_this_method": false}, "notes_on_the_results": {"notes": ["Under pressure the cell's shape doesn't follow smoothly, so the numbers that follow may be far off, and don't count as results. With 2% less and more volume (steps of 0.02 in ln V), and the shape and atoms relaxed, in the same magnetic order, the pressure changes by +0.50 and −0.43 GPa, which is a bulk modulus of 23.2 GPa. Each 1% of volume changes a by 0.68%, b by 0.07% and c by 0.32%, and the angles too. The r²SCAN+rVV10 gap changes by −10 meV when squeezed and by +2 meV when stretched, so dE/d ln V is 0.31 eV and dE/dP is −13.5 meV per GPa. The least direct gap changes by −10 meV when squeezed and by +4 meV when stretched, so its dE/d ln V is 0.35 eV and its dE/dP is −15.1 meV per GPa. The integral of the spin density's size, which is 0.10 μB per atom, changes by +0.02% when squeezed and by 0.00% when stretched, so d ln m/d ln V is 0.00. The net moment doesn't change.", "The remaining notes are on the crystal's structure and ground state.", "Its volume ends 6% smaller than in the measured structure from which it began. The calculation leaves out thermal and zero-point expansion.", "The magnetic order is undecided, since the lowest states are too close to rank with confidence."]}, "run_times": {"this_property": ["r²SCAN+rVV10 relaxation in a fixed cell, 11 runs (64 atoms, 80 k-points, spin-polarised): from 2.8 min (4 steps) to 10 min (11 steps) on 16 vCPUs, summing to 67 min.", "r²SCAN+rVV10 single point with band energies, 3 runs (64 atoms, 80 k-points, spin-polarised): from 1.7 min (bands at 66 k-points) to 3.1 min (bands at 81 k-points) on 16 vCPUs (AMD EPYC), summing to 6.6 min.", "Together these used 20 vCPU-hours."]}}